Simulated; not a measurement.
{"property": "capture of carriers at a defect's level", "host": "zinc-blende CdTe", "formula": "CdTe", "space_group": "F-43m", "defect": "Sn on a site of Cd", "symbol": "Sn_Cd", "level": "(+1/0)", "series": ["Capture at the levels of Sn_Cd in zinc-blende CdTe", "Capture at the (+1/0) level of Sn_Cd in zinc-blende CdTe, alone and with a neighbouring defect", "Capture at the (+1/0) level of defects on a site of Cd in zinc-blende CdTe", "Capture at the (+1/0) level of Sn on a cation's site, in several hosts"], "method": "Every value is calculated by DFT, and not measured, in our plane-wave PAW DFT code. Each is under its method's name: the screened hybrid HSE06; DD-r²SCAN, which is r²SCAN with a share of 1/ε∞ = 0.133 of unscreened exact exchange; the middle-range hybrid HISS; or plain r²SCAN, whose gap is too narrow. The cell has 216 sites, on r²SCAN's lattice, with one mean-value k-point and smooth cutoffs centred on 330 eV (HSE06 and HISS) and 540 eV (DD-r²SCAN and r²SCAN). The defect's runs and the band edges take large frozen cores for Cd and Te. Each charge's start came from a search of many sites, shapes and spins in r²SCAN and HSE06. HSE06 relaxed those starts. To find two states that a downhill path joins, one charge's structure is then given the other charge and relaxed. Each method relaxed both states at those spins, and followed each along the line through the minima, with closed shells kept unpolarised. Lower electronic states were searched for at both minima's structures, and not at the other points. The points take a looser SCF tolerance than the default, which moved a test's energy by under 0.2 meV. Where the carrier leaves its orbital on the defect, the difference of the two curves is extended as a straight line. Levels have Kumagai and Oba's correction (Phys. Rev. B 89, 195205), and count from that method's own band edges. The ions beyond the cell are added, as a second vibration that a point charge displaces, to the relaxation energies, Huang–Rhys factors, light, barriers and cross-sections. Cross-sections follow Alkauskas, Yan and Van de Walle (Phys. Rev. B 90, 075202), on each method's anharmonic curves. All take HSE06's electron–phonon coupling with the bands within 26 meV of the edge, uncorrected for the cell's charge, and a point charge's Sommerfeld factor at HSE06's harmonic mean mass. That analysis is by our own code. There is no spin–orbit coupling, dispersion term, vibrational entropy or narrowing of the gap by vibrations.", "lab_check": {"result": "This kind missed most of the marks that were set before it was compared with measurements. Only its levels passed. The figures are HSE06's, mostly for Si, Ge and GaN, and no gate oxide or silicon nitride was checked.", "levels": "Passed in HSE06 and DD-r²SCAN, and missed in the other two. 55 of 57 were found, and missed by 0.13 eV on average (10% of the gap), and by up to 0.67. DD-r²SCAN's missed by 0.13, HISS's by 0.18 and r²SCAN's by 0.28. Differences within a host missed by 0.14 eV, which is 90% of their mean size, though those over 0.2 eV had the right sign in 93% of pairs. The only three in oxides (Ga₂O₃ and ZnO) were all about 0.4 eV too shallow (34 to 71% of their depth). HSE06's gaps of GaN and AlN are 8% too narrow, and the other hybrids' 5 to 16% too wide. Oxides' gaps may be further off.", "relaxation_energies": "Missed. 20 were too large by 0.17 eV on average (53% of the measured mean), as an offset and not a factor, and the other hybrids' were larger still. In GaN about 0.07 eV of that comes from how the measured ones are defined. Changes within a host were good to 28%, and those over 0.1 eV had the right sign in 96% of pairs. Ten phonon energies were 37% too low, largely as they leave out the ions beyond the cell.", "light": "Missed. All 16 energies were too low, by 0.45 eV on average (17%; DD-r²SCAN's missed by 12% and HISS's by 11%) and by up to 1.3 in ZnO, though changes over 0.2 eV within a host all had the right sign. Ten widths in GaN were within 11% on average, but their order was unreliable.", "cross_sections": "Missed badly. 30 of 44 got a value. The 16 that release under three times their relaxation energy were off by a median factor of 10, and by up to 10⁵. The other 14 were off by a median factor of about 6,000, and by up to 10¹⁰ or more, nearly all too low, as were all 7 at attractive centres.", "barriers": "Missed. The cross-sections' own had a value for only 11, which missed by 0.02 eV on average, or as much as their size. Of the 16 classical barriers on the curves, 8 were under 0.1 eV, and the rest were 0.12 to 2.3 eV. So a high barrier or a small cross-section here doesn't show that the real capture is slow."}, "known_error": "A random sample, of 69 levels of 25 defects, was repeated in HSE06 in a cell about twice as large, at one k-point. In gaps over 2 eV the levels moved by 0.3% of the gap on average, the relaxation energies by 1.5% of their mean and the barriers by 5% of theirs. In narrower gaps those were 1.3%, 7% and 27%, the last mostly in a few cases. Cross-sections typically moved under twofold, but at worst by over 10⁵ (in Ge). By the later, fuller set of those repeats, about one in nine distances between the minima, and one in seven Huang–Rhys factors, moved by 10% or more. Searching 26 crossings in all coordinates changed their barriers by about 20% of their mean, and lowered 5 by over 0.1 eV. In a small cell, VASP's HSE06 repeated 172 sums of the two relaxation energies to 0.3% of their mean in the wider gaps, and to 0.5% in the narrower. In one more it ended in another electronic state, and was 55% higher. A barrier that rests on an extended curve is rough. Searching 47 defects again, with three times the random moves, found a state that was over 0.1 eV lower at 5 of their 154 stable charges (3%), all in oxides.", "definitions": "Q is the mass-weighted distance along the straight line from the higher charge's minimum (x = 0) to the lower's (x = 1). A charge's relaxation energy is its energy at the other's structure above its own minimum. Its phonon energy is from the cell's curvature along Q about that minimum, and its Huang–Rhys factor counts the phonons in its relaxation. A barrier on the curves is the least classical energy at which the two states meet, with the carrier at its band's edge. Tunnelling or a crossing off the line can make a real activation energy far lower, and a repulsive centre's field adds to it. Marcus's is (released − λ)²/4λ, for the mean relaxation energy λ, where the two are within twofold. A capture is inverted if it releases more than the final charge's relaxation energy. Light's energies are vertical ones, between the level and that band's edge. They're given where they lie in the gap and both charges keep the carrier on the defect, and don't show that it glows. A width is at half height, for a Gaussian. It takes one vibration along the line for all those in the cell, and so is narrower than they would give wherever soft and stiff ones both take part. A cross-section is for direct capture by many phonons alone, into one final structure, and is the coefficient over √(3kT/m), with the density-of-states mass. It leaves out capture through excited or hydrogen-like states, other vibrations, Auger capture and light, so a real one can be far larger. The carrier is taken to be in its band, though many oxides trap holes by themselves. A host's atom between the sites, with an empty site beside it, has sometimes just swung aside by about 1 Å, with its bonds whole. A small v is a vacancy.", "band_gap_eV": {"HSE06": 1.51, "DD-r²SCAN": 1.8, "HISS": 1.85, "r²SCAN": 1.17}, "level_above_valence_band_eV": {"HSE06": 0.9, "DD-r²SCAN": 1.03, "HISS": 1.06, "r²SCAN": 0.68}, "distance_between_the_minima_u½Å": {"HSE06": 3.77, "DD-r²SCAN": 3.85, "HISS": 3.9, "r²SCAN": 3.69}, "longest_move_of_an_atom_Å": {"HSE06": 0.13, "DD-r²SCAN": 0.14, "HISS": 0.14, "r²SCAN": 0.13}, "part_of_each_relaxation_energy_from_ions_beyond_the_cell_eV": 0.04, "states": [{"charge": 1, "net_spin_μB": 1, "structure_in_HSE06": "One Sn lies on a 4-fold site of Cd, with 4 Te at 2.93 Å.", "relaxation_energy_eV": {"HSE06": 0.28, "DD-r²SCAN": 0.28, "HISS": 0.31, "r²SCAN": 0.25}, "phonon_energy_meV": {"HSE06": 12, "DD-r²SCAN": 12, "HISS": 13, "r²SCAN": 12}, "Huang_Rhys_factor": {"HSE06": 21.0, "DD-r²SCAN": 22.0, "HISS": 23.0, "r²SCAN": 20.0}}, {"charge": 0, "net_spin_μB": 0, "structure_in_HSE06": "One Sn lies on a 4-fold site of Cd, with 4 Te at 3.05 to 3.06 Å.", "relaxation_energy_eV": {"HSE06": 0.3, "DD-r²SCAN": 0.3, "HISS": 0.34, "r²SCAN": 0.26}, "phonon_energy_meV": {"HSE06": 12, "DD-r²SCAN": 12, "HISS": 12, "r²SCAN": 12}, "Huang_Rhys_factor": {"HSE06": 23.0, "DD-r²SCAN": 24.0, "HISS": 26.0, "r²SCAN": 21.0}}], "electron_capture": {"reaction": "Sn_Cd(+1) + e⁻ → Sn_Cd(0)", "centre": "attractive", "energy_released_eV": {"HSE06": 0.62, "DD-r²SCAN": 0.77, "HISS": 0.79, "r²SCAN": 0.49}, "barrier_rests_on_an_extended_curve_in": "r²SCAN", "barrier_on_the_curves_eV": {"HSE06": 0.09, "DD-r²SCAN": 0.19, "HISS": 0.16, "r²SCAN": 0.05}, "Marcus's_barrier_eV": {"HSE06": 0.1, "DD-r²SCAN": 0.19, "HISS": 0.17, "r²SCAN": 0.05}, "emitted_light_eV": {"HSE06": 0.32, "DD-r²SCAN": 0.47, "HISS": 0.46, "r²SCAN": 0.23}, "its_width_at_0_K_eV": {"HSE06": 0.15, "DD-r²SCAN": 0.15, "HISS": 0.16, "r²SCAN": 0.14}, "absorbed_light_that_frees_the_carrier_eV": {"HSE06": 0.89, "DD-r²SCAN": 1.06, "HISS": 1.1, "r²SCAN": 0.74}, "direct_multiphonon_cross_section_at_300_K_cm²": {"HSE06": 3.2e-14, "DD-r²SCAN": 1.4e-15, "HISS": 3.1e-15, "r²SCAN": 1.2e-13}, "its_range_among_the_hybrids_in_decades": 1.4, "in_HSE06": {"coupling_eV_per_u½Å": 0.03, "coupling_taken_at": "Sn_Cd(0)", "Sommerfeld_factor_at_300_K": 4.8, "coefficient_at_300_K_cm³_per_s": 1.2e-06, "cross_section_cm²": {"150 K": 6.3e-15, "450 K": 5.2e-14}, "its_activation_energy_near_300_K_eV": 0.04}}, "hole_capture": {"reaction": "Sn_Cd(0) + h⁺ → Sn_Cd(+1)", "centre": "neutral", "energy_released_eV": {"HSE06": 0.9, "DD-r²SCAN": 1.03, "HISS": 1.06, "r²SCAN": 0.68}, "barrier_rests_on_an_extended_curve_in": "r²SCAN", "barrier_on_the_curves_eV": {"HSE06": 0.46, "DD-r²SCAN": 0.67, "HISS": 0.62, "r²SCAN": 0.24}, "Marcus's_barrier_eV": {"HSE06": 0.33, "DD-r²SCAN": 0.46, "HISS": 0.42, "r²SCAN": 0.18}, "emitted_light_eV": {"HSE06": 0.62, "DD-r²SCAN": 0.74, "HISS": 0.75, "r²SCAN": 0.44}, "its_width_at_0_K_eV": {"HSE06": 0.14, "DD-r²SCAN": 0.14, "HISS": 0.14, "r²SCAN": 0.13}, "absorbed_light_that_frees_the_carrier_eV": {"HSE06": 1.19, "DD-r²SCAN": 1.33, "HISS": 1.39, "r²SCAN": 0.95}, "doubts_on_the_cross_section": "In HSE06 the capture releases over three times its relaxation energy, where one vibration gives far too little, and other routes usually take over. The coupling along the line is very weak, as it is where symmetry forbids it, so other vibrations, or a band just past the edge, may carry the capture. With the coupling at Sn_Cd(0) instead, HSE06 gives under 1e-24 cm².", "direct_multiphonon_cross_section_at_300_K_cm²": {"HSE06": 1.4e-23, "DD-r²SCAN": "under 1e-24", "HISS": "under 1e-24", "r²SCAN": 1.2e-20}, "in_HSE06": {"coupling_eV_per_u½Å": 0.0002, "coupling_taken_at": "Sn_Cd(+1)", "Sommerfeld_factor_at_300_K": 1.0, "coefficient_at_300_K_cm³_per_s": 1.8e-16, "cross_section_cm²": {"150 K": "under 1e-24", "450 K": 8.8e-22}, "its_activation_energy_near_300_K_eV": 0.3}}, "agreement_between_methods": {"the_level_lies": {"in the gap's upper half": "HSE06, DD-r²SCAN, HISS and r²SCAN"}, "the_lower_barrier_on_the_curves_is": {"the electron's": "HSE06, DD-r²SCAN, HISS and r²SCAN"}, "the_electron's_capture_is": {"inverted": "HSE06, DD-r²SCAN, HISS and r²SCAN"}, "the_hole's_capture_is": {"inverted": "HSE06, DD-r²SCAN, HISS and r²SCAN"}, "range_of_λ_among_the_hybrids_as_percent_of_its_mean": 12}, "atoms_in_HSE06": {"orbital_that_takes_the_carrier": "By Löwdin's projections at x = 0.5 and one k-point, which can make like atoms differ, it has 21% on Sn1 (mostly s), 16% on Te4 (mostly p), 16% on Te3 (mostly p), 16% on Te2 (mostly p) and 15% on Te1 (mostly p), and 4% on the half of the atoms that is furthest from the defect.", "bonds_and_near_distances_that_change_most_Å_from_+1_to_0": ["Te2–Sn1 2.933 → 3.059", "Te3–Sn1 2.934 → 3.059", "Te4–Sn1 2.934 → 3.059", "Te1–Sn1 2.930 → 3.052", "Cd2–Te3 2.888 → 2.829", "Te4–Cd1 2.888 → 2.829"], "columns": "atom | place at x = 0, in Å from the defect's middle | move to x = 1, in Å | moments at x = 0 and 1, in μB | Bader charges likewise", "nearest_atoms": ["Sn1 | 0.00 0.00 0.00 | 0.01 -0.01 0.01 | 0.14 0.00 | 0.80 0.77", "Te1 | -1.69 1.69 -1.69 | -0.06 0.06 -0.06 | 0.16 0.00 | -0.59 -0.66", "Te2 | -1.70 -1.69 1.69 | -0.08 -0.07 0.07 | 0.17 0.00 | -0.59 -0.66", "Te3 | 1.69 -1.69 -1.70 | 0.07 -0.07 -0.08 | 0.17 0.00 | -0.59 -0.66", "Te4 | 1.69 1.70 1.69 | 0.07 0.08 0.07 | 0.17 0.00 | -0.59 -0.66", "Cd1 | 3.32 3.33 -0.04 | 0.00 0.01 0.04 | 0.01 0.00 | 0.62 0.62", "Cd2 | -0.05 -3.33 -3.33 | 0.04 -0.01 -0.01 | 0.01 0.00 | 0.62 0.62"]}, "curves_in_HSE06": {"columns": "x | Q in u½Å | the cell's energy in eV above its own minimum, of Sn_Cd(+1) | of Sn_Cd(0). Brackets mark a point that the curve leaves out, as one charge's electrons are changing their state there or before it, and a dash one that wasn't obtained.", "points": ["-3.31 | -12.45 | 2.838 | –", "-2.25 | -8.47 | 1.338 | (2.241)", "-1.50 | -5.64 | 0.611 | (1.472)", "-0.76 | -2.85 | 0.150 | 0.777", "0.00 | 0.00 | 0.000 | 0.254", "0.25 | 0.94 | 0.016 | 0.142", "0.50 | 1.88 | 0.061 | 0.063", "0.75 | 2.82 | 0.135 | 0.016", "1.00 | 3.77 | 0.236 | 0.000", "1.75 | 6.58 | 0.687 | 0.135", "2.58 | 9.72 | 1.428 | 0.588", "3.47 | 13.06 | (2.401) | 1.385", "4.44 | 16.70 | – | 2.582"]}, "host_crystal": {"primitive_cell_Å": ["3.2787 -3.2787 0.0000", "-3.2787 0.0000 -3.2787", "3.2787 3.2787 0.0000"], "supercell_matrix": [[-3, -6, -3], [-3, 0, 3], [-3, 0, -3]], "nearest_image_Å": 19.7, "means_over_directions_in_r²SCAN": {"optical_permittivity": 7.52, "static_permittivity": 10.7, "mean_longitudinal_optical_phonon_meV": 20}, "masses_of_one_band_and_valley_in_HSE06": {"electron": {"density_of_states": 0.097, "harmonic_mean": 0.097}, "hole": {"density_of_states": 0.79, "harmonic_mean": 0.22}}}, "run_times": ["HSE06 relaxation and search for lower electronic states in our DFT code, 3 runs (216 atoms): 43 to 49 s each on one H100.", "HSE06 in our DFT code: both charges' relaxations, the points of both curves, and the searches for lower electronic states (216 atoms): 360 s on one H100.", "HSE06 relaxation of the perfect supercell, and band edges in the primitive cell, in our DFT code (216 atoms): 21 s on one H100.", "HSE06 electron–phonon couplings with the band edges in our DFT code (216 atoms): 291 s on one H100.", "DD-r²SCAN in our DFT code: both charges' relaxations, the points of both curves, and the searches for lower electronic states (216 atoms): 1,015 s on one H100.", "DD-r²SCAN relaxation of the perfect supercell, and band edges in the primitive cell, in our DFT code (216 atoms): 25 s on one H100.", "HISS in our DFT code: both charges' relaxations, the points of both curves, and the searches for lower electronic states (216 atoms): 480 s on one H100.", "HISS relaxation of the perfect supercell, and band edges in the primitive cell, in our DFT code (216 atoms): 27 s on one H100.", "r²SCAN in our DFT code: both charges' relaxations, the points of both curves, and the searches for lower electronic states (216 atoms): 6,346 s on 32 vCPUs (AMD EPYC 9755).", "r²SCAN relaxation of the perfect supercell, and band edges in the primitive cell, in our DFT code (216 atoms): 107 s on 32 vCPUs (Intel Xeon)."]}